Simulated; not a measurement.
{"formula": "Li2ScIO6", "space_group": "R3", "property": "point defect", "of": {"defect": "N on O's site", "site": ["O", "9b", 0.0116, 0.3794, 0.4465]}, "method": {"name": "r²SCAN supercell at one k-point, searched from several starting structures in PBEsol, corrected for its size, and set against HSE06's band edges", "program": "VASP 6.6.1, with our DFT code for the band edges and the permittivity, and pydefect 0.10.1 for the correction", "known_error": "Twenty-four acceptors' levels were 0.26 eV from measured ones on average, and mostly too deep; formation energies were 0.5 eV off for Schottky and Frenkel pairs, nearly all in halides, and a like calculation of neutral oxygen vacancies was 0.8 eV off."}, "notes": ["Charges from +1 to −1 were calculated, in a supercell of 80 atoms whose images lie 10.2 Å apart. There, at one mean-value k-point, away from Γ, VASP relaxed twelve defect structures with PBEsol, and then, with r²SCAN, the best at each charge that the defect held. A relaxation stops, often at its first step in the second functional, once it is predicted to gain under 4 meV more in the first or 8 meV in the second, and that gain is counted. One that runs out of steps may have up to 50 meV left. The size correction (after Kumagai and Oba) uses a static permittivity of 13.2 to 19.9 by axis. Of two sites it is on the one that is lowest at a charge of −1, by 0.12 eV in PBEsol. Its other charges were started only there, and on another site its levels may differ.", "Each charge's spin was chosen at a k-point that splits degenerate levels, and in PBEsol unless another came close there, so a higher one may be the true one. Only the nearest neighbours are listed, so longer bonds may be left out. HSE06 often makes so wide a gap too narrow, by a few tenths of an eV or, in the widest, by over 2 eV, so levels may lie further from one edge or both than is given, and one just inside the true gap may be missed. The edges' error also passes into the formation energies of charged states, and of those with a shallow or localised carrier.", "The remaining notes are on the crystal's structure and ground state.", "The gap in r²SCAN is typically 20 to 30% too narrow, by our tests."], "structure": {"cell": {"a": 5.124, "c": 13.735}, "sites": [["Li", "3a", 0, 0, 0], ["Li", "3a", 0, 0, 0.4889], ["Sc", "3a", 0, 0, 0.2123], ["I", "3a", 0, 0, 0.706], ["O", "9b", 0.0116, 0.3794, 0.4465], ["O", "9b", 0.0502, 0.6836, 0.2892]], "relaxed_in": "r²SCAN", "starting_structure": "a calculated one from the Alexandria database"}, "values": {"host_band_gap_eV": 4.67, "stable_charges": [1, 0, -1], "transition_levels": [{"charges": "+1/0", "above_valence_band_eV": 1.65, "below_conduction_band_eV": 3.02}, {"charges": "0/-1", "above_valence_band_eV": 2.77, "below_conduction_band_eV": 1.9}], "formation_energy_with_fermi_level_at_valence_band_top_eV": {"+1": 3.92, "0": 5.57, "-1": 8.34}, "formation_energy_with_fermi_level_in_mid_gap_eV": 5.57, "growth_for_these_energies": {"chemical_potentials_from_elements_at_0_K_eV": {"N": -1.03, "O": -0.18}, "in_equilibrium_with": ["I₂ gas at 1000 K and 1 bar", "N₂ gas at 1000 K and 1 bar", "solid Sc₂O₃ from the Materials Project", "solid Li₅IO₆ (structure by analogy)"]}, "unpaired_electrons": {"+1": 2, "0": 1, "-1": 0}, "capture_of_a_carrier": {"charge_before": -1, "captures": "hole", "zero_phonon_line_eV": 2.77, "relaxation_energy_eV": 1.19, "mean_phonon_energy_meV": 63, "huang_rhys_factor": 18.9, "classical_barrier_to_nonradiative_capture_eV": 0.52, "emission_peak_if_radiative_eV": 1.58, "emission_width_at_300_K_eV": 0.7}}, "ground_state": {"method": "r²SCAN", "program": "our DFT code", "energy_above_hull_meV_per_atom": 0, "magnetic_order": "none"}, "notes_on_the_results": {"notes": ["Aligned by the mean electrostatic potential, HSE06's valence-band top lies 0.84 eV below r²SCAN's, and its conduction-band bottom 0.44 eV above r²SCAN's, whose gap is 3.39 eV with the supercell's settings. These values leave out spin–orbit coupling, which hardly changes the ground state's gap. Unless it is said below, a deep level stays put while those edges move, so its depth changes by that edge's shift.", "At a charge of −1, it has 1 I at 1.84 Å, 2 Li at 2.00 to 2.20 Å and 1 Sc at 2.05 Å, where O had 1 I at 1.87 Å, 2 Li at 2.00 to 2.28 Å and 1 Sc at 2.15 Å. At a charge of 0, with one unpaired electron and 78% of the atoms' spin on one N, it has 1 I at 1.93 Å, 2 Li at 2.02 to 2.40 Å and 1 Sc at 2.21 Å, where O had 1 I at 1.87 Å, 2 Li at 2.00 to 2.28 Å and 1 Sc at 2.15 Å. At a charge of +1, with two unpaired electrons and 76% of the atoms' spin on one N, it has 1 I at 2.02 Å, 2 Li at 2.24 to 2.45 Å and 1 Sc at 2.32 Å, where O had 1 I at 1.87 Å, 2 Li at 2.00 to 2.28 Å and 1 Sc at 2.15 Å.", "By these energies the crystal can't form from I₂ and O₂ at 1000 K and 1 bar (−1.06 eV for I and −1.10 eV for O), so the growth that needs the least of those gases is taken, whether or not it is the best.", "At a charge of −1 the defect can capture a hole from the valence-band top, which frees 2.77 eV. The atoms then move, by 1.8 amu^½ Å in mass-weighted distance, and give 1.19 eV to phonons, so the emission peaks at 1.58 eV. Of that relaxation, 0.41 eV is the correction for the cell's size, mostly for the ions' polarisation beyond it. The motion and its forces are only those within the cell. By the forces that set off that motion, the phonons' mean energy is 63 meV, and so the Huang–Rhys factor is 19. That makes the band 0.64 eV wide at half its height in the cold, and 0.70 eV at 300 K. The two states' parabolas cross 0.52 eV up, which is the classical barrier to capture without light. Any error in HSE06's gap passes into these energies. Stiff modes rule the phonons' mean energy, so the Huang–Rhys factor is a lower bound. The hole is taken from its band's edge, though by this method it first traps itself in this crystal, by 0.80 eV, which would lower the zero-phonon line by as much. In our tests in GaN, this method's emission peaks were 0.15 to 0.9 eV too low."]}, "run_times": {"this_property": ["Our DFT code, r²SCAN single point (10 atoms, 98 k-points): 10 s on 4 vCPUs (Intel Xeon).", "Our DFT code, HSE06 single point with band energies (10 atoms, 4×4×4 k-mesh, bands at 1 k-point): 15 s on 16 vCPUs (Intel Xeon).", "Our DFT code, r²SCAN single point with band energies (10 atoms, 6×6×6 k-mesh, bands at 4 k-points): 16 s on 4 vCPUs (Intel Xeon).", "Our DFT code, r²SCAN DFPT Γ-point phonons, permittivity and Born charges with their ground state (10 atoms, 98 k-points, further k-points of its own for the field's response): 22 s on 16 vCPUs (Intel Xeon).", "pydefect, finite-size charge corrections, 12 runs: 2 to 3 s each on 4 vCPUs (AMD EPYC), summing to 25 s.", "Its runs, timed or not, include those on the perfect crystal, and any on an element, but not those behind its hull of competing phases."]}}